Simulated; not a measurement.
{"material": "amorphous La₂Sr₂O₅ on monolayer MoS₂", "family": "amorphous insulators on monolayer channels", "design": {"channel": "MoS2", "host": "La", "guest": "Sr", "share": 0.5, "nitrogen": 0}, "what": "one periodic stack of partly crystallised La₂Sr₂O₅ and monolayer MoS₂, with two interfaces", "formula": "La24Mo12Sr24H8O64S24", "method": "A stack is periodic, with one perfect trigonal prismatic sheet of 12 formula units between the two faces of a film of the insulator. The film was melted and quenched alone by the learned potential PET-MAD, with every mass set to 25 u, and four hydrogens on each face, which extra anions balance (two H₂O in an oxide). Restraints kept it within 21 Å, the anions apart, and each hydrogen on an anion near its face. That potential, with D3's dispersion, laid the sheet on the film and set the stack's height. Then r²SCAN+rVV10 relaxed its atoms for up to about eight steps at Γ, and r²SCAN at one other k-point lined up the sheet and the film's middle by the potentials at their atoms. The insulator's edges are medians over 6 cells of the glass alone, which PET-MAD quenched and r²SCAN relaxed. They are from PBE0 with 1/ε∞ of exact exchange, in one snapshot of PET-MAD's zero-point and 300 K vibrations. The sheet is cut from the 2H crystal, as r²SCAN+rVV10 relaxes that. Its edges are the free sheet's in HSE06, each moved as spin–orbit coupling moves r²SCAN's. The code is our DFT code, but for the crystal, the spin–orbit shifts and the glass's ε∞, which are VASP's.", "check_against_measurements": {"summary": "This method failed its check, against 20 barriers for holes by photoemission on MoS₂ and WS₂ of one or more layers. A change of insulator was 1.31 eV off (root mean square), where 0.5 was allowed and predicting no change gives 1.28. The values were 1.0 eV off, and the worst, one each of TiO₂ and ZnO, 2.5 eV. Three changes of channel on silica were 0.95 eV off, against 0.57. Six conduction edges by internal photoemission were from 0.4 eV too low to 1.4 eV too high. These figures are from before hydrogen was tethered to the anions in the melt. The channel's gap, which the barrier for electrons subtracts, is unchecked, as are the density, the permittivity and the bonds.", "properties": {}}, "caveats": ["The barriers rest on the dipoles of the film's faces, which the potential and the assumed amount of hydrogen set, and the standard errors leave that out. The potential feels no long-range field, and nothing keeps a film unpolarised. So a stack's barriers are for the film's middle, between faces whose own can differ by 2 eV. An insulator that is grown on a sheet may meet it quite differently, and its screening of the sheet's gap isn't included.", "A stack has a gap if r²SCAN gives it over 0.3 eV at its one k-point. The others are averaged in, and the mean is unsound if they are the majority.", "By our own rule, a cell is partly crystallised if its cations' strongest Bragg peak is over half a perfect crystal's. Glassy ones have 0.15 to 0.4 of it, and some lie between.", "The hybrid's gaps of these glasses can miss those of real films by about 2 eV either way. Silica's is 9.9 eV against a measured 8.9 (Afanas'ev and Stesmans, 2000).", "The quick quench leaves defects in some films, such as molecules of water, or silicon with under four anions."], "this_stack": {"electron_barrier_ev": null, "hole_barrier_ev": null, "r2scan_gap_at_one_k_point_ev": 0.146}, "mean_of_all_stacks": {"electron_barrier_ev": null, "hole_barrier_ev": null, "percent_with_a_gap": 12.5}, "partly_crystallised": true, "strongest_bragg_peak_of_the_cations": 0.59, "closest_pair_across_without_hydrogen": {"atoms": "S–O", "angstrom": 2.72}, "hydrogens_on_no_anion": 0, "oxygens_with_two_or_more_hydrogens": 0, "quench_ps": 14.4, "structure_from_learned_potential": {"lattice_angstrom": [[11.0, 0.0, 0.0], [-5.5, 9.526, 0.0], [0.0, 0.0, 26.807]], "sites_fractional": [["Mo", 0.1853, 0.6867, 0.0663], ["S", 0.8529, 0.3545, 0.0095], ["S", 0.853, 0.3553, 0.1252], ["Mo", 0.3551, 0.0219, 0.0658], ["S", 0.0192, 0.687, 0.0083], ["S", 0.0209, 0.6887, 0.1247], ["Mo", 0.189, 0.19, 0.0663], ["S", 0.8544, 0.8569, 0.008], ["S", 0.8535, 0.855, 0.1251], ["Mo", 0.3523, 0.5212, 0.0654], ["S", 0.0213, 0.1889, 0.0104], ["S", 0.0213, 0.1882, 0.1247], ["Mo", 0.5204, 0.8565, 0.0651], ["S", 0.1849, 0.5204, 0.0079], ["S", 0.1886, 0.523, 0.1248], ["Mo", 0.5207, 0.3549, 0.0667], ["S", 0.1877, 0.0225, 0.0085], ["S", 0.1895, 0.0245, 0.1226], ["Mo", 0.6887, 0.6903, 0.0659], ["S", 0.3544, 0.3548, 0.0079], ["S", 0.3541, 0.3565, 0.1244], ["Mo", 0.8524, 0.0204, 0.0672], ["S", 0.5208, 0.6886, 0.0071], ["S", 0.5199, 0.6905, 0.1214], ["Mo", 0.6865, 0.188, 0.0671], ["S", 0.3511, 0.8526, 0.0085], ["S", 0.3529, 0.854, 0.1233], ["Mo", 0.8541, 0.5223, 0.067], ["S", 0.5222, 0.1889, 0.0086], ["S", 0.5199, 0.1878, 0.1247], ["Mo", 0.0195, 0.8544, 0.0663], ["S", 0.6885, 0.5228, 0.0092], ["S", 0.6871, 0.5233, 0.1246], ["Mo", 0.0208, 0.3562, 0.0673], ["S", 0.6886, 0.024, 0.0083], ["S", 0.6849, 0.0204, 0.1242], ["O", 0.7862, 0.8407, 0.2994], ["La", 0.3008, 0.5135, 0.4941], ["La", 0.2219, 0.1849, 0.7837], ["O", 0.837, 0.6439, 0.8385], ["O", 0.621, 0.388, 0.4916], ["O", 0.1552, 0.4409, 0.4253], ["O", 0.1603, 0.2141, 0.4934], ["Sr", 0.6028, 0.204, 0.7771], ["Sr", 0.9209, 0.7776, 0.3483], ["O", 0.6098, 0.3889, 0.8971], ["O", 0.747, 0.8437, 0.4271], ["O", 0.5062, 0.6162, 0.23], ["O", 0.4553, 0.6415, 0.6842], ["La", 0.9417, 0.2508, 0.4636], ["Sr", 0.268, 0.6643, 0.7248], ["O", 0.3518, 0.1516, 0.5709], ["La", 0.8931, 0.8868, 0.8212], ["O", 0.1863, 0.3853, 0.7526], ["Sr", 0.352, 0.9419, 0.3867], ["Sr", 0.6461, 0.558, 0.2904], ["O", 0.8739, 0.0058, 0.527], ["O", 0.1005, 0.4823, 0.2679], ["O", 0.7038, 0.1083, 0.4385], ["La", 0.6616, 0.6039, 0.447], ["O", 0.4173, 0.6328, 0.8609], ["Sr", 0.5808, 0.8712, 0.2538], ["La", 0.8503, 0.4482, 0.8693], ["O", 0.4092, 0.1867, 0.3744], ["O", 0.1178, 0.9545, 0.8838], ["La", 0.9415, 0.2764, 0.7269], ["Sr", 0.2438, 0.2917, 0.3765], ["Sr", 0.7693, 0.1009, 0.6027], ["O", 0.0251, 0.2117, 0.6431], ["O", 0.5262, 0.8916, 0.342], ["Sr", 0.9239, 0.597, 0.7582], ["O", 0.9047, 0.4422, 0.4446], ["Sr", 0.0134, 0.4576, 0.3559], ["La", 0.3299, 0.1115, 0.2852], ["Sr", 0.3776, 0.207, 0.4711], ["O", 0.0532, 0.9196, 0.5961], ["O", 0.7675, 0.9251, 0.884], ["La", 0.1379, 0.7256, 0.2744], ["Sr", 0.3032, 0.3792, 0.6753], ["Sr", 0.0796, 0.4411, 0.6042], ["O", 0.8979, 0.3017, 0.5465], ["O", 0.8944, 0.7257, 0.6935], ["O", 0.568, 0.6788, 0.534], ["O", 0.7738, 0.5717, 0.5926], ["O", 0.0132, 0.3963, 0.8962], ["La", 0.9083, 0.154, 0.9016], ["O", 0.3785, 0.4871, 0.3196], ["La", 0.1969, 0.4631, 0.8398], ["Sr", 0.0372, 0.7006, 0.6338], ["O", 0.7948, 0.0897, 0.257], ["La", 0.9921, 0.9635, 0.4599], ["O", 0.3929, 0.9345, 0.2451], ["O", 0.5066, 0.3511, 0.651], ["O", 0.6808, 0.1329, 0.6926], ["O", 0.1093, 0.6308, 0.5457], ["O", 0.4651, 0.9036, 0.7769], ["La", 0.2428, 0.8818, 0.8233], ["La", 0.2637, 0.4274, 0.2484], ["O", 0.1233, 0.9174, 0.2291], ["La", 0.5495, 0.8588, 0.8539], ["O", 0.7961, 0.2563, 0.3403], ["Sr", 0.6704, 0.3093, 0.3988], ["O", 0.3767, 0.7483, 0.4621], ["La", 0.1326, 0.1537, 0.5753], ["O", 0.3053, 0.8158, 0.6429], ["O", 0.5336, 0.951, 0.5611], ["O", 0.033, 0.5069, 0.6859], ["La", 0.6409, 0.9015, 0.7219], ["Sr", 0.364, 0.1831, 0.9003], ["O", 0.4127, 0.9675, 0.8962], ["Sr", 0.2775, 0.8978, 0.5476], ["La", 0.4583, 0.7413, 0.6069], ["O", 0.656, 0.7694, 0.7901], ["O", 0.1459, 0.6422, 0.8043], ["La", 0.5726, 0.5373, 0.8304], ["La", 0.425, 0.1259, 0.6523], ["O", 0.8874, 0.7204, 0.4901], ["O", 0.7013, 0.1729, 0.8692], ["Sr", 0.6527, 0.5754, 0.6901], ["O", 0.5735, 0.3185, 0.2507], ["O", 0.1879, 0.6977, 0.3623], ["O", 0.3766, 0.1218, 0.8146], ["Sr", 0.116, 0.6806, 0.4524], ["La", 0.6143, 0.9057, 0.4841], ["Sr", 0.3883, 0.6608, 0.3746], ["Sr", 0.8157, 0.3159, 0.2552], ["O", 0.2941, 0.441, 0.5833], ["La", 0.8107, 0.7891, 0.5721], ["La", 0.846, 0.4811, 0.5249], ["O", 0.8561, 0.3606, 0.7908], ["O", 0.7006, 0.8615, 0.6347], ["O", 0.1841, 0.2039, 0.2773], ["Sr", 0.0049, 0.9704, 0.6894], ["O", 0.034, 0.161, 0.838], ["O", 0.6163, 0.4385, 0.7648], ["O", 0.4174, 0.4524, 0.444], ["O", 0.9909, 0.1147, 0.3991], ["O", 0.7195, 0.5517, 0.3756], ["O", 0.8717, 0.0332, 0.7451], ["O", 0.3389, 0.3496, 0.8456], ["Sr", 0.9592, 0.0128, 0.243], ["O", 0.2574, 0.1399, 0.6933], ["O", 0.0935, 0.928, 0.7761], ["Sr", 0.5197, 0.4266, 0.5684], ["O", 0.9095, 0.6031, 0.289], ["O", 0.1717, 0.9231, 0.3268], ["La", 0.7673, 0.0315, 0.3522], ["O", 0.2098, 0.9448, 0.4633], ["H", 0.5641, 0.3206, 0.215], ["H", 0.5349, 0.6229, 0.1957], ["H", 0.1308, 0.9102, 0.1936], ["H", 0.3783, 0.9449, 0.2103], ["H", 0.6242, 0.4323, 0.9296], ["H", 0.384, 0.9236, 0.9285], ["H", 0.6185, 0.1342, 0.8902], ["H", 0.0836, 0.9059, 0.915]]}, "structure_after_r2scan": {"lattice_angstrom": [[11.0, 0.0, 0.0], [-5.5, 9.526, 0.0], [0.0, 0.0, 26.807]], "sites_fractional": [["Mo", 0.2497, 0.7317, 0.0668], ["S", 0.916, 0.3994, 0.0083], ["S", 0.9165, 0.3996, 0.1255], ["Mo", 0.4181, 0.0669, 0.0673], ["S", 0.0836, 0.7332, 0.0083], ["S", 0.0832, 0.7316, 0.1248], ["Mo", 0.2513, 0.2341, 0.0665], ["S", 0.9184, 0.9015, 0.0079], ["S", 0.9156, 0.8993, 0.1247], ["Mo", 0.4169, 0.5669, 0.0657], ["S", 0.0841, 0.2343, 0.0088], ["S", 0.0835, 0.2336, 0.1253], ["Mo", 0.5876, 0.9026, 0.0662], ["S", 0.2489, 0.5661, 0.0078], ["S", 0.251, 0.5661, 0.1249], ["Mo", 0.5839, 0.4001, 0.0665], ["S", 0.2513, 0.0664, 0.009], ["S", 0.2522, 0.0692, 0.1247], ["Mo", 0.7509, 0.7341, 0.0655], ["S", 0.4174, 0.3999, 0.0076], ["S", 0.4173, 0.4011, 0.1247], ["Mo", 0.9153, 0.0667, 0.0668], ["S", 0.5842, 0.7344, 0.0071], ["S", 0.5861, 0.735, 0.123], ["Mo", 0.751, 0.2316, 0.0669], ["S", 0.4176, 0.8995, 0.0098], ["S", 0.4187, 0.8991, 0.125], ["Mo", 0.9163, 0.566, 0.0667], ["S", 0.5837, 0.2318, 0.0088], ["S", 0.5849, 0.2337, 0.1254], ["Mo", 0.0842, 0.9004, 0.0669], ["S", 0.7507, 0.5666, 0.0081], ["S", 0.7498, 0.5674, 0.1246], ["Mo", 0.0831, 0.4005, 0.0666], ["S", 0.7517, 0.0679, 0.0075], ["S", 0.7512, 0.0669, 0.1261], ["O", 0.7515, 0.8457, 0.2999], ["La", 0.2804, 0.5029, 0.4961], ["La", 0.2286, 0.1768, 0.7854], ["O", 0.8332, 0.629, 0.8381], ["O", 0.5995, 0.372, 0.4905], ["O", 0.1361, 0.4314, 0.4257], ["O", 0.1384, 0.2037, 0.493], ["Sr", 0.5841, 0.1961, 0.7651], ["Sr", 0.8814, 0.769, 0.3488], ["O", 0.6205, 0.3824, 0.902], ["O", 0.7211, 0.8282, 0.4253], ["O", 0.4702, 0.6187, 0.2281], ["O", 0.4395, 0.6273, 0.6838], ["La", 0.924, 0.237, 0.4675], ["Sr", 0.2474, 0.6383, 0.7257], ["O", 0.3303, 0.1401, 0.5668], ["La", 0.8778, 0.8654, 0.8128], ["O", 0.1971, 0.387, 0.7545], ["Sr", 0.3151, 0.925, 0.3861], ["Sr", 0.6079, 0.546, 0.2892], ["O", 0.8531, 0.993, 0.5269], ["O", 0.0574, 0.4688, 0.2643], ["O", 0.685, 0.0939, 0.4389], ["La", 0.6377, 0.5871, 0.4474], ["O", 0.4255, 0.6324, 0.8711], ["Sr", 0.5536, 0.8718, 0.2559], ["La", 0.8524, 0.423, 0.8684], ["O", 0.3825, 0.171, 0.371], ["O", 0.1107, 0.9976, 0.8863], ["La", 0.9525, 0.256, 0.7387], ["Sr", 0.2206, 0.2814, 0.3792], ["Sr", 0.7438, 0.085, 0.6063], ["O", 0.0183, 0.1987, 0.6477], ["O", 0.494, 0.8814, 0.3432], ["Sr", 0.9034, 0.567, 0.7577], ["O", 0.8787, 0.4217, 0.4429], ["Sr", 0.9931, 0.4297, 0.3569], ["La", 0.3009, 0.1021, 0.286], ["Sr", 0.3556, 0.1942, 0.4722], ["O", 0.0349, 0.9012, 0.5964], ["O", 0.7763, 0.9123, 0.8816], ["La", 0.0987, 0.7128, 0.2754], ["Sr", 0.294, 0.3617, 0.675], ["Sr", 0.0587, 0.4215, 0.6087], ["O", 0.8771, 0.2858, 0.5497], ["O", 0.8815, 0.7123, 0.6978], ["O", 0.5454, 0.6636, 0.5308], ["O", 0.7565, 0.5595, 0.5929], ["O", 0.0232, 0.3811, 0.9001], ["La", 0.9391, 0.1354, 0.8985], ["O", 0.339, 0.4767, 0.3192], ["La", 0.2095, 0.4646, 0.8435], ["Sr", 0.0111, 0.6771, 0.6348], ["O", 0.7681, 0.0841, 0.2272], ["La", 0.9715, 0.9491, 0.46], ["O", 0.3509, 0.9143, 0.2448], ["O", 0.498, 0.3354, 0.6501], ["O", 0.6179, 0.09, 0.6864], ["O", 0.0854, 0.6073, 0.5449], ["O", 0.4374, 0.8718, 0.7801], ["La", 0.2326, 0.8628, 0.8214], ["La", 0.2294, 0.4203, 0.2482], ["O", 0.0946, 0.9148, 0.223], ["La", 0.5541, 0.857, 0.8544], ["O", 0.7705, 0.2336, 0.3342], ["Sr", 0.6494, 0.2942, 0.3966], ["O", 0.3502, 0.7387, 0.4633], ["La", 0.1121, 0.1383, 0.5752], ["O", 0.2732, 0.78, 0.6421], ["O", 0.5089, 0.9378, 0.5628], ["O", 0.0111, 0.4817, 0.6911], ["La", 0.6126, 0.8769, 0.7198], ["Sr", 0.3787, 0.1731, 0.899], ["O", 0.3892, 0.9403, 0.8976], ["Sr", 0.2501, 0.8777, 0.5471], ["La", 0.4324, 0.7212, 0.6068], ["O", 0.6369, 0.7483, 0.7906], ["O", 0.1237, 0.6155, 0.8083], ["La", 0.5734, 0.5282, 0.8337], ["La", 0.4117, 0.1052, 0.6481], ["O", 0.8679, 0.703, 0.4881], ["O", 0.7195, 0.154, 0.8848], ["Sr", 0.6389, 0.5644, 0.6892], ["O", 0.5386, 0.3098, 0.2493], ["O", 0.1513, 0.6772, 0.3604], ["O", 0.3794, 0.1075, 0.8159], ["Sr", 0.0858, 0.6614, 0.4521], ["La", 0.5873, 0.8912, 0.487], ["Sr", 0.3602, 0.6498, 0.3772], ["Sr", 0.7877, 0.3093, 0.2519], ["O", 0.2772, 0.4282, 0.5846], ["La", 0.7914, 0.7767, 0.5715], ["La", 0.8243, 0.4641, 0.5254], ["O", 0.8266, 0.3284, 0.7919], ["O", 0.6791, 0.8436, 0.6332], ["O", 0.1576, 0.1972, 0.2741], ["Sr", 0.9996, 0.9584, 0.6886], ["O", 0.0191, 0.1704, 0.8226], ["O", 0.5985, 0.4267, 0.7649], ["O", 0.3946, 0.4386, 0.4436], ["O", 0.9677, 0.1026, 0.3989], ["O", 0.6864, 0.5346, 0.3722], ["O", 0.8454, 0.0047, 0.7411], ["O", 0.3361, 0.3369, 0.8515], ["Sr", 0.9343, 0.0047, 0.2442], ["O", 0.2527, 0.1269, 0.6963], ["O", 0.0926, 0.9223, 0.7766], ["Sr", 0.4998, 0.411, 0.5684], ["O", 0.8668, 0.607, 0.2826], ["O", 0.1318, 0.91, 0.3258], ["La", 0.7344, 0.0088, 0.3614], ["O", 0.1846, 0.9322, 0.4626], ["H", 0.5286, 0.3147, 0.2137], ["H", 0.505, 0.6299, 0.1944], ["H", 0.1256, 0.9049, 0.1904], ["H", 0.3251, 0.926, 0.2115], ["H", 0.6408, 0.4434, 0.9305], ["H", 0.3576, 0.8843, 0.9275], ["H", 0.6392, 0.1246, 0.9064], ["H", 0.0702, 0.925, 0.9116]]}, "definitions": "The barrier for holes is the channel's valence edge less the insulator's, and that for electrons is the insulator's conduction edge less the channel's. By our own rule, the glass's valence edge passes over one filled level for every 20 anions, which in oxides usually puts it 0.2 to 0.7 eV under the highest, and with nitrogen can put it further. Its conduction edge passes over up to as many empty levels that are spread over fewer than ten atoms.", "notes_on_the_results": {"why_null": "Most of this design's stacks have no gap, so charge can cross their interfaces and pin the line-up. The mean barriers are left null, as are those of each stack with no gap."}, "run_times": ["r²SCAN and HSE06 on the channel in our DFT code, 2 runs (3 to 12 atoms): 8 to 30 s each on 16 vCPUs (AMD EPYC, Intel Xeon).", "melt, quench and vibrations of the glass with PET-MAD, 6 runs (99 atoms): 923 to 1,396 s each on 4 vCPUs (AMD EPYC, Intel Xeon).", "r²SCAN relaxation of the glass in our DFT code, 6 runs (99 atoms): 155 to 805 s each on 16 vCPUs (AMD EPYC, Intel Xeon).", "levels of the glass in our DFT code, once with HSE06 and twice with dielectric-dependent PBE0, 6 runs (99 atoms): 366 to 593 s each on 16 vCPUs (AMD EPYC).", "melt and quench of the film with PET-MAD, 16 runs (120 atoms): 720 to 1,402 s each on 4 vCPUs (AMD EPYC, Intel Xeon).", "relaxation of the sheet on the film with PET-MAD and D3, 16 runs (156 atoms): 242 to 757 s each on 4 vCPUs (AMD EPYC, Intel Xeon).", "r²SCAN+rVV10 relaxation of the stack in our DFT code, 16 runs (156 atoms): 91 to 302 s each on 16 vCPUs (AMD EPYC)."]}